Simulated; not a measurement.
{"material": "GaN with Y on 16.7% of the cation sites, as a (0001) film at -2% biaxial strain", "wanted": "its permittivity, stiffness and piezoelectric constants", "series": ["GaN with 8 X on cation sites, in a cell of 48 formula units, as a film at -2% strain: the element X changes", "Wurtzites with 8 Y on cation sites, in a cell of 48 formula units, as a film at -2% strain: the host changes", "GaN with n Y on cation sites, in a cell of 48 formula units, as a film at -2% strain: the number n changes", "GaN with 8 Y on cation sites, in a cell of 48 formula units, as a film: the strain changes"], "method": "Plane-wave PAW DFT in our DFT code, at 0 K, in a neutral periodic cell of 48 formula units, Ga40Y8N48, with a smooth cutoff centred at 570 eV (510 in HSE06). Structures were searched with the learned potential PET-MAD, and relaxed on the forces of r²SCAN+rVV10. The cations are in one fixed quasi-random arrangement. The film is a bulk cell with no surfaces, whose plane is held at this strain from the same composition's stress-free wurtzite phase (positive is tensile). Its height is free. Values in r²SCAN, PBEsol and LDA are each relaxed again in that functional, on its own lattice. Gaps are between the last filled and the first empty level on four k-points that include Γ, after a search for lower electronic states, and HSE06's are on the r²SCAN+rVV10 structures. Optical permittivities and Born charges are by perturbation theory, on k-points that our DFT code refines. The ions' harmonic response, the stiffness and the Berry phases are by finite differences on a shifted 2×2×2 k-mesh.", "definitions": "Permittivities are relative and at fixed strain, stiffnesses are at fixed field, and piezoelectric constants are the proper ones. All are those of one domain, with no part from moving walls, hopping defects or a change of phase. Axis 3 is c, from a cation to the anion that it bonds along c, and the tensors are averaged about it. d33f = e33/C33 and e31f = e31 − e33·C13/C33 are a clamped film's, kt² = e33²/(e33² + ε₀·ε33·C33), and the sound speed is the longitudinal one at open circuit. Stiffnesses are the slopes of the stress in the strained state, and C13 is that of σ3. The effective polar frequency is that at which one vibration with all the Born charges' strength would give the ions' part of the permittivity. The shifts are means along axis 3, for a field or a strain along it, and linearity is tested only there. Coordinations are Hoppe's effective ones.", "known_errors": ["Mean errors of r²SCAN+rVV10 against measurements at room temperature, with marks that were set beforehand: undoped wurtzites' stiffness, 5% on 15 values (mark 10%); undoped wurtzites' piezoelectric constants, 17% on 6 values (mark 20%); undoped wurtzites' static permittivity, 8% on 5 values (mark 15%); d33 in wurtzite alloys other than AlScN, 57% on 4 values (mark 30%), which misses; their gain in d33, 37% on 6 changes with doping (mark 50%); wurtzites' optical permittivity, 12% on 11 values (mark 10%) and 37% on 5 changes with doping (mark 50%), which misses.", "For GaN alone, the sizes were off by these amounts: static permittivity +0 to +1% (2 values); stiffness −2 to +5% (5 values); optical permittivity +1% (1 value).", "Most alloys' measured values are films' or resonators', and laboratories differ by up to about half, so that error may not all be the method's. Strained films, GaN's piezoelectric constants and hosts other than AlN, GaN and ZnO weren't checked against measurements.", "Against denser k-meshes, in three alloys, the semilocal permittivities, stiffnesses and e33 moved by 0.2% at most, and the shears' e by under 2%.", "In 8 polar cells VASP, along our DFT code's patterns of shifts, differed on average by 12.6% in the ions' part of ε33, 1.2% in e33 and 0.3% in C33.", "In 12 nitride alloys, the standard deviation between two or three quasi-random arrangements was 0 to 8% in e33, 1 to 12% in d33f and 0 to 5% in ε33."], "phases": {"wurtzite": {"static_permittivity_33": {"r²SCAN+rVV10": 11.92, "r²SCAN": 12.03, "PBEsol": 12.57, "LDA": 12.13}, "static_permittivity_11": {"r²SCAN+rVV10": 10.31, "r²SCAN": 10.34, "PBEsol": 10.87, "LDA": 10.55}, "optical_permittivity_33": {"r²SCAN+rVV10": 5.88, "r²SCAN": 5.86, "PBEsol": 6.4, "LDA": 6.25}, "optical_permittivity_11": {"r²SCAN+rVV10": 5.66, "r²SCAN": 5.64, "PBEsol": 6.17, "LDA": 6.03}, "e33_C_per_m2": {"r²SCAN+rVV10": 0.9, "r²SCAN": 0.84, "PBEsol": 0.87, "LDA": 0.94}, "e31_C_per_m2": {"r²SCAN+rVV10": -0.7, "r²SCAN": -0.67, "PBEsol": -0.67, "LDA": -0.71}, "e15_C_per_m2": {"r²SCAN+rVV10": -0.51, "r²SCAN": -0.48, "PBEsol": -0.48, "LDA": -0.51}, "d33f_pm_per_V": {"r²SCAN+rVV10": 2.81, "r²SCAN": 2.66, "PBEsol": 2.87, "LDA": 2.91}, "e31f_C_per_m2": {"r²SCAN+rVV10": -1.05, "r²SCAN": -0.99, "PBEsol": -1.01, "LDA": -1.08}, "thickness_coupling_kt2_percent": {"r²SCAN+rVV10": 2.4, "r²SCAN": 2.1, "PBEsol": 2.2, "LDA": 2.5}, "C33_GPa": {"r²SCAN+rVV10": 321, "r²SCAN": 318, "PBEsol": 304, "LDA": 324}, "C11_GPa": {"r²SCAN+rVV10": 307, "r²SCAN": 306, "PBEsol": 292, "LDA": 308}, "C12_GPa": {"r²SCAN+rVV10": 153, "r²SCAN": 149, "PBEsol": 145, "LDA": 156}, "C13_GPa": {"r²SCAN+rVV10": 123, "r²SCAN": 120, "PBEsol": 118, "LDA": 128}, "C44_GPa": {"r²SCAN+rVV10": 67, "r²SCAN": 68, "PBEsol": 64, "LDA": 66}, "sound_speed_along_c_km_per_s": {"r²SCAN+rVV10": 7.38, "r²SCAN": 7.35, "PBEsol": 7.18, "LDA": 7.32}, "gap_eV": {"r²SCAN+rVV10": 2.37, "r²SCAN": 2.38, "PBEsol": 1.92, "LDA": 2.09, "HSE06": 3.27}, "lattice_constants_A": {"r²SCAN+rVV10": [3.219, 5.331], "r²SCAN": [3.226, 5.341], "PBEsol": [3.222, 5.336], "LDA": [3.192, 5.29]}, "what_explains_them_in_r²SCAN+rVV10": {"c_over_a": 1.656, "mean_u": 0.3749, "least_and_most_buckling_of_a_column_A": [0.37, 0.76], "volume_per_cation_site_A3": 23.91, "density_g_per_cm3": 6.036, "by_element": {"Ga": {"coordination": 4.0, "bond_A": 1.943, "bader_charge_e": 1.64, "born_charge_11_33_e": [2.64, 2.77], "shift_against_N_pm_per_MV_per_cm": 0.24, "shift_against_N_pm_per_percent_of_strain": 0.58}, "Y": {"coordination": 4.0, "bond_A": 2.197, "bader_charge_e": 1.99, "born_charge_11_33_e": [3.28, 3.44], "shift_against_N_pm_per_MV_per_cm": 0.42, "shift_against_N_pm_per_percent_of_strain": 2.6}, "N": {"coordination": 3.7, "bond_A": 1.961, "bader_charge_e": -1.7, "born_charge_11_33_e": [-2.75, -2.88]}}, "mean_stress_in_the_plane_GPa": -7.0, "effective_polar_frequency_11_33_per_cm": [534, 491], "ions'_part_of_the_permittivity_33": {"linear": 6.04, "between fields of ±1 MV/cm": 6.04}, "with_the_ions_clamped": {"e33_C_per_m2": -0.96, "C33_GPa": 414}, "ions'_part_of_e33_C_per_m2": {"linear": 1.86, "between strains of ±0.5%": 1.86}}}}, "changes": {"from": "GaN with Y on 16.7% of the cation sites, as a (0001) film at 0% biaxial strain", "the wurtzite phase's static permittivity along c": {"r²SCAN+rVV10": -0.63, "r²SCAN": -0.62, "PBEsol": -0.71, "LDA": -0.68, "methods_agree_on_the_sign": "yes"}, "the wurtzite phase's e33, in C/m²": {"r²SCAN+rVV10": -0.46, "r²SCAN": -0.45, "PBEsol": -0.48, "LDA": -0.49, "methods_agree_on_the_sign": "yes"}, "the wurtzite phase's d33 with its plane clamped, in pm/V": {"r²SCAN+rVV10": -1.99, "r²SCAN": -1.94, "PBEsol": -2.18, "LDA": -2.12, "methods_agree_on_the_sign": "yes"}, "the wurtzite phase's thickness coupling kt², in %": {"r²SCAN+rVV10": -3.1, "r²SCAN": -2.9, "PBEsol": -3.3, "LDA": -3.4, "methods_agree_on_the_sign": "yes"}, "the wurtzite phase's C33, in GPa": {"r²SCAN+rVV10": 38, "r²SCAN": 37, "PBEsol": 37, "LDA": 40, "methods_agree_on_the_sign": "yes"}}, "r²SCAN+rVV10_structure_of_the_wurtzite_phase": {"cell_A": [[9.656, 0.0, 0.0], [0.0, 11.15, 0.0], [0.0, 0.0, 10.661]], "fractional_positions": {"Ga": "0.0012 0.0009 0.9985; 0.1623 0.2473 0.9971; 0.9970 0.1628 0.2466; 0.1624 0.4087 0.2459; 0.9938 0.9997 0.4987; 0.1555 0.2505 0.4965; 0.9972 0.1664 0.7483; 0.1643 0.4101 0.7525; 0.0072 0.5038 0.9951; 0.1569 0.7557 0.0032; 0.0017 0.6745 0.2483; 0.1590 0.9259 0.2467; 0.9949 0.5009 0.5069; 0.1564 0.7558 0.4983; 0.9970 0.6676 0.7482; 0.1564 0.9201 0.7530; 0.3284 0.9995 0.9995; 0.4985 0.2517 0.0054; 0.3289 0.1738 0.2436; 0.5101 0.4030 0.2483; 0.5061 0.2452 0.4920; 0.3282 0.1595 0.7519; 0.3292 0.4904 0.0150; 0.4995 0.7518 0.9991; 0.5013 0.9262 0.2529; 0.5059 0.7527 0.5088; 0.5003 0.9191 0.7500; 0.8331 0.2529 0.9921; 0.6708 0.1613 0.2548; 0.6744 0.9964 0.4997; 0.8335 0.2492 0.5057; 0.6683 0.1621 0.7412; 0.8407 0.4187 0.7524; 0.6667 0.5014 0.0004; 0.8415 0.7499 0.9947; 0.8401 0.9190 0.2531; 0.6747 0.4997 0.5121; 0.8353 0.7489 0.5071; 0.6742 0.6717 0.7516; 0.8397 0.9151 0.7463", "Y": "0.3324 0.0062 0.4968; 0.5083 0.3985 0.7561; 0.3261 0.6713 0.2341; 0.3303 0.4908 0.4849; 0.3264 0.6711 0.7606; 0.6679 0.0040 0.9985; 0.8463 0.4123 0.2524; 0.6696 0.6755 0.2550", "N": "0.9971 0.0044 0.1826; 0.1582 0.2465 0.1806; 0.9940 0.1636 0.4342; 0.1339 0.4071 0.4257; 0.9976 0.0048 0.6833; 0.1637 0.2456 0.6849; 0.9977 0.1656 0.9325; 0.1671 0.4122 0.9377; 0.0245 0.5159 0.1754; 0.1459 0.7700 0.1809; 0.9960 0.6637 0.4355; 0.1467 0.9149 0.4275; 0.0051 0.5006 0.6915; 0.1451 0.7623 0.6803; 0.0038 0.6659 0.9310; 0.1642 0.9186 0.9378; 0.3308 0.0059 0.1904; 0.5052 0.2386 0.1873; 0.3287 0.1934 0.4240; 0.5294 0.4068 0.4332; 0.3265 0.9943 0.7032; 0.4953 0.2179 0.6705; 0.3327 0.1679 0.9387; 0.4962 0.4184 0.9600; 0.3368 0.4735 0.2013; 0.5022 0.7751 0.1748; 0.3323 0.6859 0.4489; 0.5183 0.9107 0.4345; 0.3243 0.4886 0.6902; 0.5154 0.7579 0.6897; 0.3270 0.6611 0.9758; 0.4821 0.9101 0.9302; 0.6717 0.9989 0.2049; 0.8311 0.2314 0.1743; 0.6733 0.1622 0.4389; 0.8338 0.4152 0.4596; 0.6718 0.9964 0.6891; 0.8329 0.2515 0.6894; 0.6621 0.1898 0.9215; 0.8380 0.4209 0.9400; 0.6591 0.4945 0.1794; 0.8499 0.7616 0.1763; 0.6689 0.6640 0.4612; 0.8353 0.9115 0.4389; 0.6831 0.5082 0.6942; 0.8369 0.7515 0.6892; 0.6684 0.6690 0.9393; 0.8507 0.9099 0.9272"}}, "run_times": ["one phase's search with PET-MAD, and its r²SCAN+rVV10 relaxations in our DFT code (96 atoms): 162 s on 4 vCPUs (AMD EPYC).", "one phase's search with PET-MAD, and its r²SCAN+rVV10 relaxations in our DFT code (96 atoms): 152 s on 8 vCPUs (AMD EPYC).", "one phase's r²SCAN+rVV10 relaxations in our DFT code as a clamped film, with starts and steps from PET-MAD (96 atoms): 258 s on 8 vCPUs (Intel Xeon).", "r²SCAN+rVV10 relaxations and responses to fields and strains, for 1 phase, in our DFT code (96 atoms): 7,463 s on 16 vCPUs (Intel Xeon).", "the phases relaxed again in r²SCAN, in our DFT code, with steps from PET-MAD (96 atoms): 102 s on 8 vCPUs (Intel Xeon).", "r²SCAN relaxations and responses to fields and strains, for 1 phase, in our DFT code (96 atoms): 7,730 s on 16 vCPUs (Intel Xeon).", "the phases relaxed again in PBEsol, in our DFT code, with steps from PET-MAD (96 atoms): 59 s on 8 vCPUs (AMD EPYC).", "PBEsol relaxations and responses to fields and strains, for 1 phase, in our DFT code (96 atoms): 3,829 s on 16 vCPUs (Intel Xeon 6975P-C).", "the phases relaxed again in LDA, in our DFT code, with steps from PET-MAD (96 atoms): 146 s on 8 vCPUs (Intel Xeon).", "LDA relaxations and responses to fields and strains, for 1 phase, in our DFT code (96 atoms): 4,807 s on 16 vCPUs (AMD EPYC 9755).", "HSE06 single points in our DFT code, with a search for lower electronic states (96 atoms): 350 s on 16 vCPUs (Intel Xeon)."]}